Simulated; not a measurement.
{"formula": "Sc5MgAu6", "space_group": "Immm", "property": "electric field gradients and quadrupole couplings", "method": {"name": "r²SCAN", "program": "dft", "known_error": "These runs use's own PAW data, which differ from the ground state's."}, "notes": ["The gradients are for atoms at rest. Vzz is the tensor's principal value of largest size. A coupling is the size of eQVzz/h, for the isotope's tabulated quadrupole moment Q (Stone, IAEA, INDC(NDS)-0833, 2021). A site's number counts its element's sites in the structure's order.", "Spin–orbit coupling is left out, which can move the gradients at and beside Au. In our tests it moved some heavy elements' by next to nothing, and Bi's in Bi₂Se₃ by over half."], "caution": "Some of these results are doubtful; see the notes after them.", "structure": {"cell": {"a": 4.747, "b": 6.784, "c": 14.259}, "sites": [["Sc", "2a", 0, 0, 0], ["Sc", "4i", 0, 0, 0.3388], ["Sc", "4j", 0.5, 0, 0.168], ["Mg", "2d", 0.5, 0, 0.5], ["Au", "4h", 0, 0.259, 0.5], ["Au", "8l", 0, 0.2413, 0.1721]], "relaxed_in": "r²SCAN", "starting_structure": "a calculated one from the Alexandria database"}, "values": {"sites": {"Sc1": {"Vzz_1e21_V_per_m2": 0.9, "asymmetry": 0.73, "isotope": "45Sc", "quadrupole_coupling_size_MHz": 4.77, "highest_NQR_line_MHz": 0.965}, "Sc2": {"Vzz_1e21_V_per_m2": 0.84, "asymmetry": 0.08, "isotope": "45Sc", "quadrupole_coupling_size_MHz": 4.46, "highest_NQR_line_MHz": 0.955}, "Sc3": {"Vzz_1e21_V_per_m2": 0.28, "asymmetry": 0.1, "isotope": "45Sc", "quadrupole_coupling_size_MHz": 1.52, "highest_NQR_line_MHz": 0.324}, "Mg": {"Vzz_1e21_V_per_m2": -0.3, "asymmetry": 0.43, "isotope": "25Mg", "quadrupole_coupling_size_MHz": 1.42, "highest_NQR_line_MHz": 0.412}, "Au1": {"Vzz_1e21_V_per_m2": 1.95, "asymmetry": 0.5, "Vzz_axis": "along a", "isotope": "197Au", "quadrupole_coupling_size_MHz": 25.8, "highest_NQR_line_MHz": 13.4}, "Au2": {"Vzz_1e21_V_per_m2": 2.63, "asymmetry": 0.03, "Vzz_axis": "along its bonds to Mg and Sc", "isotope": "197Au", "quadrupole_coupling_size_MHz": 34.8, "highest_NQR_line_MHz": 17.4}}}, "ground_state": {"method": "r²SCAN", "program": "dft", "energy_above_hull_meV_per_atom": 7, "magnetic_order": "none"}, "notes_on_the_results": {"notes": ["At Au1, a coarser mesh of k-points changes the gradient by 18%.", "At Au2, a coarser mesh of k-points changes the gradient by 17%.", "By Löwdin's projections in the DFT code, Au1's d orbitals hold 9.64 electrons, and dxy + dx²−y² − (dxz + dyz)/2 − dz² is −0.02, with z along the axis of Vzz; Au2's d orbitals hold 9.62 electrons, and dxy + dx²−y² − (dxz + dyz)/2 − dz² is −0.02, with z along the axis of Vzz. These counts move charge from anions to cations, so they compare only between sites with like neighbours, and to about 0.03 electron. A positive imbalance makes Vzz more positive, but uneven p orbitals, which aren't counted, often outweigh it.", "The gradient at Au1 and Au2 is less sure than the known error says. Those of linear gold(I) were 11 to 38% too small, and those of square-planar gold(III) up to 1.9 mm/s off, most of all where the measured one is near zero.", "At Sc1, Sc2, Sc3 and Mg, a coarser mesh of k-points may change the gradient by up to a quarter, or by 0.04 × 10²¹ V/m² where it is small."]}, "run_times": {"this_property": ["r²SCAN single point with electric field gradients (12 atoms, 960 k-points): 75 s on 4 vCPUs (Intel Xeon).", "r²SCAN single point with electric field gradients on a coarser k-mesh as a check (12 atoms, 432 k-points): 37 s on 4 vCPUs (Intel Xeon).", "r²SCAN single point (12 atoms, 432 k-points): 10 s on 16 vCPUs (AMD EPYC).", "Together these used 10 vCPU-minutes."]}}